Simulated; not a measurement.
{"formula": "Na2SiP2", "space_group": "Ibam", "property": "effective masses", "method": {"name": "r²SCAN without spin–orbit coupling or phonons, as the bare bands' conductivity masses, averaged over each edge's carriers at 300 K", "program": "The DFT code and BoltzTraP2 26.3.1", "known_error": "In our tests against HSE06 with spin–orbit coupling, r²SCAN's mean masses were 8% off for the electrons of 12 semiconductors and 13% off for the holes of nine, which were mostly too light."}, "notes": ["A carrier's mass is the harmonic mean over directions.", "The distance to the next band is the least at one k-point, among the states within 0.1 eV of the edge.", "Coordinates of k are in the reciprocal axes of the conventional cell.", "The remaining notes are on the crystal's structure and ground state.", "The gap in r²SCAN is typically 20 to 30% too narrow, by our tests."], "structure": {"cell": {"a": 6.349, "b": 11.446, "c": 5.985}, "sites": [["Na", "8j", 0.1499, 0.3564, 0], ["Si", "4a", 0, 0, 0.25], ["P", "8j", 0.1878, 0.1049, 0]], "relaxed_in": "r²SCAN", "starting_structure": "a calculated one, made by putting other elements into a structure from the Materials Project or the Crystallography Open Database and relaxing it with the learned potential PET-OMat"}, "values": {"electron_mass_mₑ": 0.67, "electron_masses_by_direction_mₑ": {"along a": 0.57, "along b": 0.74, "along c": 0.74}, "electron_density_of_states_mass_mₑ": 1.1, "effective_density_of_conduction_states_at_300_K_per_cm3": 2.8e+19, "conduction_bottom_at": "near k = (0, 1, 0.25)", "distance_to_the_next_conduction_band_eV": 0.87, "hole_mass_mₑ": 1.4, "hole_masses_by_direction_mₑ": {"along c": 0.68, "along a": 1.6, "along b": 13}, "hole_density_of_states_mass_mₑ": 2.7, "effective_density_of_valence_states_at_300_K_per_cm3": 1.1e+20, "valence_top_at": "near k = (0.54, 0, 0)", "distance_to_the_next_valence_band_eV": 0.76}, "ground_state": {"method": "r²SCAN", "program": "dft", "energy_above_hull_meV_per_atom": 0, "magnetic_order": "none"}, "run_times": {"this_property": ["r²SCAN single point with band energies, 2 runs (10 atoms, 48 k-points): 4 s (bands at 2 k-points) and 16 s (bands at 48 k-points) on 4 vCPUs.", "r²SCAN single point with band energies, 4 runs (10 atoms, 48 k-points): from 6 s (bands at 248 k-points) to 15 s (bands at 320 k-points) on 16 vCPUs, summing to 44 s.", "BoltzTraP2, band interpolation and Boltzmann transport (10 atoms, 2 bands, 510 irreducible k-points): 5 s on 4 vCPUs (Intel Xeon).", "Together these used 13 vCPU-minutes."]}}